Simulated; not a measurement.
{"formula": "KRhSeS", "space_group": "R3m", "property": "effective masses", "method": {"name": "r²SCAN without spin–orbit coupling or phonons, as the bare bands' conductivity masses, averaged over each edge's carriers at 300 K", "program": "The DFT code and BoltzTraP2 26.3.1", "known_error": "We have no test on the edges of a gap that may lie between d levels, whose masses depend strongly on the functional."}, "notes": ["A carrier's mass is the harmonic mean over directions.", "The distance to the next band is the least at one k-point, among the states within 0.1 eV of the edge.", "Coordinates of k are in the reciprocal axes of the conventional cell.", "The remaining notes are on the crystal's structure and ground state.", "The gap in r²SCAN is typically 20 to 30% too narrow, by our tests."], "values": {"electron_mass_mₑ": 0.44, "electron_masses_by_direction_mₑ": {"in the ab plane": 0.37, "along c": 0.73}, "electron_density_of_states_mass_mₑ": 1.5, "effective_density_of_conduction_states_at_300_K_per_cm3": 4.7e+19, "conduction_bottom_at": "near k = (0, 0.26, 0.96)", "distance_to_the_next_conduction_band_eV": 0.99, "hole_mass_mₑ": 1.5, "hole_masses_by_direction_mₑ": {"in the ab plane": 1.3, "along c": 2.2}, "hole_density_of_states_mass_mₑ": 5.8, "effective_density_of_valence_states_at_300_K_per_cm3": 3.5e+20, "valence_top_at": "near k = (0, 0.14, 1.33)", "distance_to_the_next_valence_band_eV": 0.27}, "structure": {"cell": {"a": 3.747, "c": 21.329}, "sites": [["K", "3a", 0, 0, 0], ["Rh", "3a", 0, 0, 0.1607], ["Se", "3a", 0, 0, 0.5523], ["S", "3a", 0, 0, 0.7731]], "relaxed_in": "r²SCAN", "starting_structure": "a calculated one from the Alexandria database"}, "ground_state": {"method": "r²SCAN", "program": "dft", "energy_above_hull_meV_per_atom": 20, "magnetic_order": "none"}, "run_times": {"this_property": ["r²SCAN single point with band energies, 7 runs (4 atoms, 108 k-points): from 5 s (bands at 105 k-points) to 8 s (bands at 320 k-points) on 4 vCPUs, summing to 46 s.", "BoltzTraP2, band interpolation and Boltzmann transport (4 atoms, 3 bands, 663 irreducible k-points): 42 s on 4 vCPUs (AMD EPYC).", "Together these used 5.9 vCPU-minutes."]}}